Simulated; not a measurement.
{"formula": "Cs2Cu3VF12", "space_group": "C2/m", "property": "magnetic ground state among collinear orders", "method": {"name": "r²SCAN+U (U = 1 eV on V)", "program": "dft", "known_error": "On oxides and halides with a U in our tests, it told rightly whether a magnet has a net moment or is an antiferromagnet in 158 of 184, missed measured ordered moments by 0.3 μB on average, and gave an order to 10 of 11 that really have none. Its competing phases and elements may have used any of our builds. Put on one zero, their energies agreed within 0.13 meV per atom in nine of ten, but about one magnetic run in fifty ended in another state."}, "notes": ["The moments are spins alone, and a site's is that within a sphere whose radius is about 0.4 of its atom's shortest bond.", "A label such as Cu2 counts that element's sites, in the structure's order.", "With a U, an order of the d orbitals can distort a crystal far more than it really does."], "caution": "Some of these results are doubtful; see the notes after them.", "structure": {"cell": {"a": 12.238, "b": 7.04, "c": 7.765, "beta": 122.02}, "sites": [["Cs", "4i", 0.3859, 0, 0.66], ["Cu", "2a", 0, 0, 0], ["Cu", "4e", 0.25, 0.25, 0], ["V", "2c", 0, 0, 0.5], ["F", "4i", 0.0751, 0, 0.3439], ["F", "4i", 0.3189, 0, 0.0635], ["F", "8j", 0.1135, 0.1894, 0.657], ["F", "8j", 0.1222, 0.1952, 0.0601]], "relaxed_in": "r²SCAN+U (U = 1 eV on V)", "starting_structure": "a calculated one from the Alexandria database"}, "values": {"magnetic_order": "ferrimagnetic", "kind_of_order_is_decided_in_this_method": true, "net_moment_μB_per_formula_unit": 0.0, "site_moments_μB": {"Cu2": 0.77, "Cu1": -0.74, "V": -0.81, "F2": 0.1}, "list_of_orders": [{"order": "the ground state's order (spins opposed in none of the Cu2–Cu2 pairs at 3.52 Å, all of the Cu1–Cu2 pairs at 3.52 Å, all of the Cu2–V pairs at 3.86 Å and none of the Cu1–V pairs at 3.88 Å)", "energy_meV_per_magnetic_atom": -23}, {"order": "spins opposed in all of the Cu2–Cu2 pairs at 3.52 Å, half of the Cu1–Cu2 pairs at 3.52 Å, half of the Cu2–V pairs at 3.86 Å and none of the Cu1–V pairs at 3.88 Å", "energy_meV_per_magnetic_atom": -23}, {"order": "spins opposed in all of the Cu2–Cu2 pairs at 3.52 Å, half of the Cu1–Cu2 pairs at 3.52 Å, half of the Cu2–V pairs at 3.86 Å and all of the Cu1–V pairs at 3.88 Å", "energy_meV_per_magnetic_atom": -23}, {"order": "Cu opposed to V (spins opposed in none of the Cu2–Cu2 pairs at 3.52 Å, none of the Cu1–Cu2 pairs at 3.52 Å, all of the Cu2–V pairs at 3.86 Å and all of the Cu1–V pairs at 3.88 Å)", "energy_meV_per_magnetic_atom": -2.4}, {"order": "parallel spins", "energy_meV_per_magnetic_atom": 0}]}, "ground_state": {"method": "r²SCAN+U", "program": "dft", "energy_above_hull_meV_per_atom": 0}, "notes_on_the_results": {"notes": ["By their coarse meshes of k-points, the list's energies can be several meV off.", "The crystal's structure is within 0.1 Å of space group R-3m.", "The crystal's relaxation began in space group R-3m with 18 atoms in the primitive cell, and didn't keep that symmetry.", "Spins are opposed in all of the Cu1–Cu2 pairs at 3.53 Å and in all of the Cu2–V pairs at 3.86 Å.", "This is the lowest state found from 16 collinear starts. The list's distances and energies, per Cu or V atom, are from rougher runs with fewer k-points, on the structure relaxed from parallel spins. With the two compared states relaxed and with the full k-points, this state lies 25 meV per Cu or V atom below parallel spins. The list leaves out further states, from −22 up.", "The electrons with a U may settle in several states, and this is the lowest that a search found in this cell. The orbitals with a U have less symmetry than the starting structure, and the atoms were free to follow. A run that starts from free atoms' orbitals, with high parallel spins, ends instead in a metal. That lies 21 meV per atom above the lowest state that a search of the orbitals finds, with both on a starting guess that a learned potential had relaxed and DFT hadn't.", "The crystal has moments on Cu, which has no U, and in our tests on such compounds the gap in r²SCAN+U was typically a third of HSE06's."]}}